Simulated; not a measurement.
{"formula": "YAg2Al2", "space_group": "P4/nmm", "property": "optical response and colour of a metal", "method": {"name": "r²SCAN", "program": "dft", "known_error": "In our tests on 21 metals, its reflectance near 633 nm missed the measured one by 4 percentage points in the median, but by 19 to 28 in copper, TiN and AuAl₂, and in an earlier test by 38 in VN."}, "notes": ["The spectrum is that of independent particles, without local fields or spin–orbit coupling. The free electrons' damping isn't calculated, but taken as 0.1 eV. The transitions between bands are smeared by 0.1 eV, and their lifetimes, which would smooth peaks and dips, are left out.", "A reflectance is a flat surface's at normal incidence, and the colour is that of its mirror reflection in daylight. They and ε are means over polarisations. The film is free-standing and has that mean ε, and the sunlight is AM1.5G. The sphere is far smaller than the wavelength, and a value for a range is a mean over photon energy.", "r²SCAN puts the filled d bands of Ag too high, so any transitions from them begin too low, in a true metal by some tenths of an eV.", "The lowest plasmon is taken as the first energy at which ε₁ rises through zero with an ε₂ under 2, or under 5 if that zero is sharp. The strongest peak of energy loss can lie far higher. Over 8 eV ε₁ often grazes zero, so the plasmon can be many eV wide, and another zero could have counted. Its energy hasn't been tested against measurement."], "values": {"unscreened_plasma_energy_of_free_electrons_eV": 5.71, "least_unscreened_plasma_energy_over_polarisations_eV": 5.37, "polarisation_of_plasmon_and_onset": "none, as they are those of the mean ε", "lowest_plasmon_eV": 11.8, "interband_onset_eV": null, "reflectance_percent": {"450 nm": 44, "550 nm": 42, "633 nm": 57, "650 nm": 60}, "permittivity_at_633_nm": {"ε1": -5.3, "ε2": 8.1}, "interband_ε2": {"0.5 eV": 50, "0.75 eV": 35, "1 eV": 26, "1.25 eV": 18, "1.5 eV": 15, "2 eV": 7.8, "3 eV": 10, "5 eV": 6.3}, "plasmonic_quality_−ε1/ε2_at_633_nm": 0.65, "colour_CIELAB": {"L*": 73, "a*": 8, "b*": 1, "C*": 9}, "sunlight_absorbed_by_an_opaque_piece_percent": 36, "daylight_through_a_10_nm_film_percent": 43, "width_of_hyperbolic_range_eV": 0.0, "absorption_of_a_small_sphere_in_water_um2_per_um3": {"400 to 700 nm": 24, "700 to 1350 nm": 5.1}, "mean_interband_ε2_from_800_to_2500_nm": 28}, "structure": {"origin_choice": 2, "cell": {"a": 4.262, "c": 10.892}, "sites": [["Y", "2c", 0.25, 0.25, 0.2517], ["Ag", "2a", 0.75, 0.25, 0], ["Ag", "2c", 0.25, 0.25, 0.6358], ["Al", "2b", 0.75, 0.25, 0.5], ["Al", "2c", 0.25, 0.25, 0.8637]], "relaxed_in": "r²SCAN", "starting_structure": "a calculated one from the Alexandria database"}, "ground_state": {"method": "r²SCAN", "program": "dft", "energy_above_hull_meV_per_atom": 53, "magnetic_order": "none"}, "notes_on_the_results": {"notes": ["The free electrons' plasma energy is 5.71 eV (5.9 across c and 5.4 along c). The mean ε₁ first rises through zero at 2.37 eV, but with an ε₂ of 10 that is too damped to count as a plasmon. The lowest zero that is sharp, or has little loss, is the plasmon at 11.80 eV.", "Up to 8 eV, the mean ε₂ of the transitions between bands has a local peak of 11 at 3.8 eV. It is already over 1 at 0.3 eV, the lowest energy that is looked at, so no onset is given. A clear window, in which it stays under 1 just above the plasmon, is looked for only where the plasmon lies under 5 eV.", "Between 0.5 and 5 eV, a small sphere of it in water absorbs with its most prominent peak at 2.06 eV, where its cross-section for each volume is 27 μm² per μm³ and ε is −2.7 + 6.5i for the polarisation that absorbs most. By 5 eV that cross-section has risen further, to 84. The sphere's plasmon needs ε₁ near −3.5 and a small ε₂.", "From 2.19 eV to 3.16 eV, ε₁ is negative for one polarisation and positive for another, and that is the widest of several such stretches. But to count as hyperbolic it has to be larger in size than ε₂ in both, and no such range is 0.05 eV wide. Within that stretch it comes nearest at 2.28 eV, where ε is −1.4 + 9.7i across c and 1.3 + 8.6i along c."]}, "run_times": {"this_property": ["r²SCAN single point with independent-particle optics (10 atoms, 294 k-points, 147-point k-mesh for the optics, 126 bands, k·p interpolation between the k-points): 60 s on 4 vCPUs (AMD EPYC)."]}}